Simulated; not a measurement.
{"material": "amorphous Si₇₀Al₂₄B₆ oxynitride with 68% N", "nominal_atomic_percent": {"Al": 10.08, "B": 2.52, "N": 39.44, "O": 18.56, "Si": 29.4}, "how_its_cells_were_made": "The learned potential PET-MAD-S 1.6 cooled 6 melts of about 100 atoms (starting temperature 3900 to 4200 K) at 110 to 120 K/ps, with its pressure corrected to DFT's, to 45% of their starting temperature, and then to 300 K in a few ps. VASP, in r²SCAN+rVV10 without spin, then relaxed each glass's atoms and volume at 0 K. Springs kept the hot anions from pairing. So fast a quench leaves more disorder than a real glass has, and the composition may really crystallise or unmix.", "cells": 6, "density": {"method": "The volume that VASP's r²SCAN+rVV10 gave after the learned potential's quench.", "known_error": "It was 4% from the measured density (root mean square) in 45 oxide glasses and dense films.", "g_per_cm3": 2.92}, "thermal_conductivity": {"method": "Calculated by the harmonic theory of Allen and Feldman, in r²SCAN+rVV10 without spin, by our plane-wave PAW DFT code. That relaxed each cell's atoms again at its volume, to 0.003 eV/Å, and found its force constants by perturbation theory, at 500 eV and Γ. They were interpolated to 4×4×4 wavevectors, with the long-ranged forces of the Born charges. A mode's diffusivity sums its couplings to the others by the heat flux, and we gave that sum's delta function a Gaussian's standard deviation of 1.7 to 1.8 meV, which is four spacings of the lower half of the modes. The modes have Bose–Einstein statistics, and the structure is frozen at every temperature. Anharmonicity, the long free paths of sound waves, any electrons' heat and a film's interfaces are left out.", "known_error": "It usually reads low, and it failed its check on films. For about 55 bulk oxide glasses at room temperature, it gave a median 0.8 of the measured value, and 0.65 to 1.1 for eight in ten. About a quarter of those were measured as diffusivities, which we multiplied by our own heat capacities. For 19 oxide and nitride films the median was 0.8 too, but that range was 0.5 to 1.6, and it predicted the changes between one laboratory's films no better than assuming none. In–Zn and In–Ga–Zn oxides read 0.45 to 0.75, and no oxide of Hf or Zr could be checked. Other temperatures are nearly unchecked, and the cold values can be much lower still, as Si₃N₄'s was at 100 K.", "numerical_tests": "In tests on three to fourteen oxide cells each, other k-points, a higher cutoff or HSE06 moved the value at 300 K by under 2%. Twice the atoms moved Al₂O₃'s by 2%, and SiO₂'s by −1 ± 8%. VASP's force constants, with our own sum, agreed within 3% in two cells.", "cautions": ["Some of these results are doubtful; see the notes after them."], "at_300_k_w_per_m_k": 1.33, "its_standard_error_over_the_cells": 0.01, "by_cell_at_300_k_w_per_m_k": {"1": 1.37, "2": 1.29, "3": 1.34, "4": 1.36, "5": 1.29, "6": 1.33}, "thermal_diffusivity_at_300_k_mm2_per_s": 0.632, "by_temperature_w_per_m_k": {"100 K": 0.497, "150 K": 0.797, "200 K": 1.03, "250 K": 1.2, "300 K": 1.33, "400 K": 1.5, "500 K": 1.61, "600 K": 1.67}, "notes_on_the_results": {"cautions": ["In cells 1, 3, 4, 5 and 6, halving or doubling the Gaussian changes the value at 100 K by 10 to 15%."]}}, "minimum_thermal_conductivity": {"method": "Cahill and Pohl's formula, for comparison, with the speeds of sound from Voigt's averages of VASP's r²SCAN+rVV10 elastic constants. For those a learned potential proposed how the ions follow a strain.", "known_error": "For about 75 oxides and nitrides, the value at 300 K was a median 1.0 times the measured one, and 0.7 to 1.6 for eight in ten. Such cells' Young's moduli average about a fifth under the measured ones, so the speeds are probably a tenth low.", "longitudinal_and_transverse_speeds_km_per_s": [9.06, 5.15], "at_300_k_w_per_m_k": 1.5, "at_high_temperature_w_per_m_k": 2.2}, "thermodynamics": {"method": "Our harmonic sums over the same r²SCAN+rVV10 modes of our DFT code, at constant volume.", "known_error": "They weren't checked against measurements. They leave out anharmonicity, expansion, the glass transition and the configurational entropy.", "heat_capacity_j_per_g_k": {"100 K": 0.187, "150 K": 0.344, "200 K": 0.488, "250 K": 0.613, "300 K": 0.719, "400 K": 0.877, "500 K": 0.982, "600 K": 1.05}, "vibrational_entropy_at_300_k_j_per_k_and_mole_of_atoms": 11.0, "zero_point_energy_mev_per_atom": 108.0}, "vibrations": {"method": "Our sums over the same harmonic r²SCAN+rVV10 modes and Allen–Feldman diffusivities of our DFT code, with the cells pooled. A participation ratio is 1 where all atoms share a mode's energy equally.", "known_error": "They weren't checked against measurements. In four cells of various glasses, VASP's wavenumbers agreed within about 5 cm⁻¹ (root mean square). So small a cell describes the lowest band poorly, and overstates a localised mode's participation ratio.", "columns": ["per cent of the modes", "their mean diffusivity in mm²/s", "per cent of the conductivity at 300 K", "their mean participation ratio at Γ", "per cent of the infrared intensity at Γ, by the Born charges of every cell"], "by_wavenumber_per_cm": {"0 to 100": [1.4, 1.943, 7.6, 0.19, 0.1], "100 to 200": [8.4, 0.925, 20.5, 0.45, 0.8], "200 to 300": [12.3, 0.772, 23.4, 0.46, 1.8], "300 to 400": [13.1, 0.681, 19.8, 0.49, 3.3], "400 to 500": [11.6, 0.542, 12.1, 0.47, 7.5], "500 to 600": [9.0, 0.474, 6.9, 0.43, 6.0], "600 to 700": [9.1, 0.349, 4.2, 0.38, 9.2], "700 to 800": [8.4, 0.226, 2.0, 0.29, 15.6], "800 to 900": [8.1, 0.227, 1.5, 0.24, 18.8], "900 to 1000": [7.2, 0.227, 1.0, 0.19, 15.9], "1000 to 1100": [5.5, 0.256, 0.7, 0.16, 9.7], "1100 to 1200": [3.6, 0.215, 0.3, 0.09, 6.2], "1200 to 1300": [1.6, 0.133, 0.1, 0.05, 2.9], "1300 to 1400": [0.2, 0.073, 0.0, 0.03, 0.9], "1400 to 1500": [0.3, 0.029, 0.0, 0.02, 1.0], "1500 to 1600": [0.1, 0.07, 0.0, 0.02, 0.3]}}, "dielectric_response": {"method": "Perturbation theory in r²SCAN+rVV10 by our DFT code, on a shifted 2×2×2 mesh, with the ions' part from the harmonic modes at Γ. One soft mode can dominate that part in a cell, so these are medians over every cell.", "known_error": "These weren't themselves checked against measurements. In 356 oxide cells both constants were a median 2% above those of a method in VASP, whose static constant erred by about 25% against measured oxides. That one was 1.6 to 1.8 times too high for five of nine films with much La or Zr, and only 0.4 to 0.6 of the four highest measured constants, those of Nb₂O₅, SrTa₂O₆, LaLuO₃ and a bismuth borate.", "electronic_dielectric_constant": 3.56, "static_dielectric_constant": 8.33, "mean_born_charges_e": {"Al": 2.79, "B": 2.11, "N": -2.32, "O": -2.01, "Si": 3.25}}, "run_times": ["r²SCAN+rVV10 relaxation, perturbation theory with a field and Allen–Feldman sums in our DFT code, 6 runs (100 atoms): 319 to 420 s each on 16 vCPUs (AMD EPYC)."]}